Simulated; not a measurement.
{"formula": "Ru2AlSi", "space_group": "Fm-3m", "property": "Bader charges", "method": {"name": "r²SCAN, with Bader's analysis of the density", "program": "our DFT code", "known_error": "In our tests on over 100 crystals, our DFT code's and VASP's mean charges of an element differed by 0.01 e in the median, and by about 0.3 e at most, in perchlorates, where our DFT code's match a calculation with all the electrons."}, "notes": ["A Bader charge is not an oxidation state: in a salt it's usually smaller, and in an alloy it also counts how the atoms share the space.", "Our own script averages the atoms' charges, and gives any maximum of the density on a bond between two like atoms of a non-metal or metalloid to those atoms.", "Electrons between the atoms, as in an electride, count as an atom's unless the density has a maximum there."], "values": {"mean_charges_e": {"Ru": -1.42, "Al": 2.21, "Si": 0.63}, "mean_basin_volumes_Å3": {"Ru": 17.9, "Al": 4.3, "Si": 10.4}}, "structure": {"cell": {"a": 5.869}, "sites": [["Ru", "8c", 0.25, 0.25, 0.25], ["Al", "4a", 0, 0, 0], ["Si", "4b", 0.5, 0.5, 0.5]], "relaxed_in": "r²SCAN", "starting_structure": "a calculated one from the Open Quantum Materials Database"}, "ground_state": {"method": "r²SCAN", "program": "our DFT code", "energy_above_hull_meV_per_atom": 9, "magnetic_order": "none"}, "notes_on_the_results": {"notes": ["The remaining notes are on the crystal's structure and ground state.", "The crystal lies 9 meV per atom above another structure of this formula, one from OQMD in space group P4/mmm."]}, "run_times": {"this_property": ["Our DFT code, r²SCAN single point with Bader charges (4 atoms, 16×16×16 k-mesh): 7 s on 4 vCPUs (AMD EPYC)."]}}